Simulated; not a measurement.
{"formula": "InGa2AlO6", "space_group": "C2/c", "property": "orbital make-up of the electronic states", "method": {"name": "r²SCAN, with Löwdin's projections of the states", "program": "our DFT code", "known_error": "In our tests on 61 crystals, our DFT code and VASP agreed within 0.05 eV on a centre and 1 point on a share nine times in ten, but another choice of orbitals often changes a share by 10 to 60% of itself, and typically moves a centre by 0.1 eV, or by 0.3 for an early metal's d and 0.7 for a metal's p."}, "notes": ["Our DFT code projects the states on free atoms' orbitals, made orthogonal by Löwdin's method, and our own script averages over energy, so counts and shares are approximate.", "A shell's centre is the mean energy of the middle 80% of its filled states, over all its element's atoms, and its marks are the means around their 10% and 90% points. Its count includes its share of the bonds, so a formally empty shell has one too.", "What a shell has below the lowest energy that is counted, as in the 2s bands of N, O and F, is left out, so its count can be short.", "Energies are from the valence-band top, and states are counted down to −12 eV, or −17 for In 5s and Ga 4s. A shell may have gaps between its marks, so its centre is a mean and needn't be a level. Weight in a distant band can pull a mark far out, and the centre too.", "The shares of the highest filled and the lowest empty state are means over any states that are degenerate with them. Those within 0.3 eV can differ, since a flatter band nearby can outweigh that state.", "The rest of the states lies in shells that aren't named, such as most elements' outer s, or in no orbital, as between the atoms.", "These states are calculated without spin–orbit coupling, which would split In 5p.", "The remaining notes are on the crystal's structure and ground state.", "The gap in r²SCAN is typically 20 to 30% too narrow, by our tests."], "structure": {"cell": {"a": 9.428, "b": 8.991, "c": 5.25, "beta": 98.16}, "sites": [["In", "4e", 0, 0.0942, 0.25], ["Ga", "8f", 0.1839, 0.4078, 0.2956], ["Al", "4e", 0, 0.7224, 0.25], ["O", "8f", 0.1054, 0.2638, 0.0769], ["O", "8f", 0.1162, 0.102, 0.6391], ["O", "8f", 0.1315, 0.4135, 0.6269]], "relaxed_in": "r²SCAN", "starting_structure": "a calculated one from the Alexandria database"}, "values": {"filled_shells": {"In 5s": {"electrons_per_atom": 0.5, "centre_eV": -5.09, "lower_mark_eV": -6.3, "upper_mark_eV": -3.2}, "In 5p": {"electrons_per_atom": 0.7, "centre_eV": -3.4, "lower_mark_eV": -5.4, "upper_mark_eV": -1.7}, "Ga 4s": {"electrons_per_atom": 0.5, "centre_eV": -5.86, "lower_mark_eV": -6.8, "upper_mark_eV": -3.6}, "Ga 4p": {"electrons_per_atom": 0.8, "centre_eV": -3.62, "lower_mark_eV": -5.5, "upper_mark_eV": -1.9}, "Al 3p": {"electrons_per_atom": 0.6, "centre_eV": -3.69, "lower_mark_eV": -5.5, "upper_mark_eV": -2.1}, "O 2p": {"electrons_per_atom": 5.0, "centre_eV": -2.61, "lower_mark_eV": -5.5, "upper_mark_eV": -0.7}}, "shares_within_0.3_eV_of_the_valence_band_top_percent": {"O 2p": 97, "Ga 4p": 1, "the rest": 2}, "shares_within_0.3_eV_of_the_conduction_band_bottom_percent": {"Ga 4s": 29, "In 5s": 20, "O 2p": 10, "Ga 4p": 2, "In 5p": 1, "Al 3p": 1, "the rest": 37}, "shares_of_the_highest_filled_state_percent": {"O 2p": 97, "the rest": 2}, "shares_of_the_lowest_empty_state_percent": {"Ga 4s": 32, "In 5s": 22, "O 2p": 6, "the rest": 39}}, "ground_state": {"method": "r²SCAN", "program": "our DFT code", "energy_above_hull_meV_per_atom": 38, "magnetic_order": "none"}, "run_times": {"this_property": ["Our DFT code, r²SCAN single point with density of states (20 atoms, 80 k-points, 891-point k-mesh for the density of states): 29 s on 16 vCPUs (AMD EPYC)."]}}